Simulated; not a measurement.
{"formula": "Rh2CuInB", "space_group": "P4/mmm", "property": "relaxed structure and formation energy", "method": {"name": "r²SCAN", "program": "dft", "known_error": "On alloys and other crystals with few anions or none in our tests, it missed measured formation enthalpies by 0.05 eV per atom and volumes by 1.5% on average. Its competing phases and elements may have used any of our builds. Put on one zero, their energies agreed within 0.13 meV per atom in nine of ten, but about one magnetic run in fifty ended in another state."}, "notes": ["A learned potential took the relaxation's first steps, and DFT finished it. No distortion of lower symmetry was looked for, except any that an order of spins or orbitals brings, so the crystal may be unstable against one.", "The hull is built from a list of measured and predicted phases of these elements, in the same method. Most of those were relaxed by a learned potential and then loosely by DFT, which in a few left the potential's cell as it was.", "In our tests the cohesive energies of 22 transition metals missed by 0.4 eV per atom on average, and a compound carries its elements' errors in proportion.", "The states at the Fermi level are averaged over about 0.1 eV.", "Our list of phases has no other structure of this formula, so none was compared."], "structure": {"cell": {"a": 4.102, "c": 4.009}, "sites": [["Rh", "2e", 0, 0.5, 0.5], ["Cu", "1a", 0, 0, 0], ["In", "1c", 0.5, 0.5, 0], ["B", "1b", 0, 0, 0.5]], "relaxed_in": "r²SCAN", "before_relaxation": {"source": "a calculated one from the Alexandria database", "space_group": "P4/mmm", "cell": {"a": 4.143, "c": 4.054}, "sites": [["Rh", "2e", 0, 0.5, 0.5], ["Cu", "1a", 0, 0, 0], ["In", "1c", 0.5, 0.5, 0], ["B", "1b", 0, 0, 0.5]]}}, "values": {"formation_energy_eV_per_atom": -0.321, "energy_above_hull_meV_per_atom": 59, "cohesive_energy_eV_per_atom": 4.99, "band_gap_eV": 0.0, "states_at_fermi_level_per_eV_per_atom": 0.24, "unenhanced_sommerfeld_coefficient_mJ_per_K2_per_mol_of_atoms": 0.56, "density_g_per_cm3": 9.72, "volume_Å3_per_atom": 13.49, "magnetic_order": "none", "dimensions_of_bonding": 3, "is_polar": false, "nearest_neighbours_Å": {"Cu–B": 2.0, "Rh–B": 2.05, "Rh–In": 2.87}, "neighbours": {"Rh": "2 B at 2.05 Å (180° apart), 4 Cu at 2.87 Å, 4 In at 2.87 Å and 4 Rh at 2.90 Å", "Cu": "2 B at 2.00 Å (180° apart), 8 Rh at 2.87 Å and 4 In at 2.90 Å", "In": "8 Rh at 2.87 Å and 4 Cu at 2.90 Å [cuboctahedron]", "B": "2 Cu at 2.00 Å and 4 Rh at 2.05 Å [BCu₂Rh₄ octahedron]"}, "lowest_mixture_of_other_formulas": [{"formula": "RhB", "space_group": "P6_3/mmc", "share_of_atoms": 0.4, "formation_energy_eV_per_atom": -0.435, "structure_is_from": "the Materials Project"}, {"formula": "RhIn", "space_group": "Pm-3m", "share_of_atoms": 0.4, "formation_energy_eV_per_atom": -0.515, "structure_is_from": "the Materials Project"}, {"formula": "Cu", "share_of_atoms": 0.2}], "energy_above_that_mixture_meV_per_atom": 59}, "notes_on_the_results": {"notes": ["The formation energy is relative to fcc Rh, fcc Cu, tetragonal In and α-rhombohedral B.", "No lower state came from starting with parallel spins."]}, "run_times": {"relaxation_and_ground_state": ["The learned potential PET-MAD, first guess at the structure, which DFT may not use (5 atoms): 13 s on 4 vCPUs (AMD EPYC).", "r²SCAN single point, 5 runs (5 atoms): from 5 s (128 k-points, spin-polarised) to 9 s (432 k-points, spin-polarised, light settings) on 4 vCPUs (AMD EPYC), summing to 33 s.", "r²SCAN relaxation (5 atoms, 588 k-points, 5 steps): 9 s on 4 vCPUs (AMD EPYC).", "r²SCAN single point with band energies (5 atoms, 640 k-points, bands at 283 k-points): 9 s on 4 vCPUs (AMD EPYC).", "Together these used 4.3 vCPU-minutes."]}}